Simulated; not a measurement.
{"formula": "LuNi2B2C", "space_group": "I4/mmm", "property": "a first look at the mean thermal expansion and, from orthorhombic up, each axis's", "method": {"name": "quasi-harmonic phonons in a learned potential, starting from the crystal as relaxed in r²SCAN", "program": "the learned potential PET-MAD", "settings": {"potential": "PET-MAD"}, "run_in": "PET-MAD", "by_quantity": ["bulk modulus: PET-MAD, Reuss's bound at 300 K, on a structure that the potential relaxed and DFT didn't", "Grüneisen parameter: PET-MAD, quasi-harmonic to first order, on a structure that the potential relaxed and DFT didn't, at 300 K", "heat capacity: PET-MAD, quasi-harmonic to first order, at constant pressure, on a structure that the potential relaxed and DFT didn't, at 300 K", "linear thermal expansion: PET-MAD, quasi-harmonic to first order, on a structure that the potential relaxed and DFT didn't, at 300 K; a mean over directions"], "in_general": "The potential, not DFT, relaxes the crystal, whose phonons are calculated with it pulled and pushed. Grüneisen's relation gives the expansion, at the volume of 0 K. A potential's phonons can change erratically with strain. Which axis expands most is often wrong. The potential gives the forces and stresses. Our own scripts relax the crystal and take its compliance and force constants by finite differences, phonopy interpolates those, and the scripts sum over the modes.", "caveats": ["This first-order formula was chosen here over the full quasi-harmonic one because it matched measured expansions better, and this crystal may have been among those compared."]}, "caution": "Some of these results are doubtful; see the notes after them.", "values": {"mean_linear_thermal_expansion_at_300_K_by_a_learned_potential_in_10⁻⁶/K": 9.5, "mean_linear_thermal_expansion_from_300_to_1000_K_by_a_learned_potential_in_10⁻⁶/K": null, "mean_Grüneisen_parameter_at_300_K_by_a_learned_potential": 1.58, "thermal_pressure_coefficient_at_300_K_by_a_learned_potential_in_MPa/K": 4.86, "Reuss_bulk_modulus_at_300_K_by_a_learned_potential_in_GPa": "165.7 (and 181.3 at 0 K without vibrations)", "heat_capacity_at_constant_pressure_at_300_K_by_a_learned_potential_in_J/(K·mol_of_atoms)": 19.7, "thermal_expansion_along_a_at_300_K_by_a_learned_potential_in_10⁻⁶/K": 24.8, "thermal_expansion_along_b_at_300_K_by_a_learned_potential_in_10⁻⁶/K": 24.8, "thermal_expansion_along_c_at_300_K_by_a_learned_potential_in_10⁻⁶/K": -21.2}, "structure": {"cell": {"a": 3.439, "c": 10.551}, "sites": [["Lu", "2a", 0, 0, 0], ["Ni", "4d", 0, 0.5, 0.25], ["B", "4e", 0, 0, 0.359], ["C", "2b", 0, 0, 0.5]], "relaxed_in": "r²SCAN", "starting_structure": "a calculated one from the Materials Project"}, "notes_on_the_results": {"notes": ["Thermal expansion, quasi-harmonic to first order, in the learned potential PET-MAD, which learned r²SCAN. The potential itself relaxed the crystal, to 10.40 Å³ per atom, and every value here is for that structure, which DFT didn't relax. The phonons are on a dense mesh, with the crystal pulled and pushed a little. The axes are those of its cell in I4/mmm, with a = 3.44 and c = 10.55 Å. The values along them are very unsure: the length of our pulls alone can part two equivalent directions by 10 × 10⁻⁶/K, as it did when hcp Zr was treated as orthorhombic. It leaves out electrons, spins, defects, melting and other changes of phase, and any anharmonicity beyond the modes' shift with strain.", "At 300 K the mean linear coefficient is 9.5 × 10⁻⁶/K: 24.8 across c and −21.2 along c. The mean coefficient is 3.9 at 100 K, 7.6 at 200 K, 10.4 at 400 K, 11.0 at 500 K and 11.5 at 700 K. By 1000 K its length along an axis has changed by over 1.7%, beyond which this first-order theory isn't trusted. At face value, and if the crystal stays solid, it gives an average of 11.2 from 300 to 1000 K, which isn't counted as a result. The modes and the stiffness are kept as at 0 K, so a real crystal's coefficient usually rises further when hot.", "At 300 K the coefficient is the mean Grüneisen parameter, 1.58, times the heat capacity, 3.08 J/(K cm³), over three times the bulk modulus, 171.1 GPa by Reuss's bound, all at the volume that zero-point motion gives at 0 K. The first two multiply to the thermal pressure coefficient, by which the pressure rises at fixed volume: 4.86 MPa/K.", "The lowest third of the modes, at 125 cm⁻¹ on average and with 49% of their kinetic energy on Lu, have a Grüneisen parameter of 1.31, and add 3.3 × 10⁻⁶/K to the mean coefficient. For the middle third (320 cm⁻¹, 49% on Ni) those are 1.75 and 3.7, and for the highest (616 cm⁻¹, 61% on B) 1.80 and 2.5.", "If the cell were held, the thermal pressure would grow by 7.40 across c and 0.20 along c, in MPa/K. The compliances that turn that into strain, at the volume of 0 K, are S₁₁ + S₁₂ = 3.39, S₁₃ = −1.50 and S₃₃ = 5.07 per TPa.", "Zero-point motion changes the static crystal's volume by +0.92%, and warming to 300 K by a further +0.49%. That takes the bulk modulus from the static crystal's 181.3 GPa to 165.7. The heat capacity at 300 K is 19.4 J/(K·mol of atoms) at constant volume, and 19.7 at constant pressure."], "on_the_method": {"caveats": ["The phonons are on a dense mesh, with the crystal pulled and pushed a little. The axes are those of its cell in I4/mmm, with a = 3.44 and c = 10.55 Å. The values along them are very unsure: the length of our pulls alone can part two equivalent directions by 10 × 10⁻⁶/K, as it did when hcp Zr was treated as orthorhombic. It leaves out electrons, spins, defects, melting and other changes of phase, and any anharmonicity beyond the modes' shift with strain."]}}, "run_times": {"this_calculation": ["The learned potential PET-MAD, relaxation (6 atoms): 12 s on 4 vCPUs (Intel Xeon).", "The learned potential PET-MAD, relaxation, and quasi-harmonic phonons in supercells (6-atom unit cell): 83 s on 4 vCPUs (Intel Xeon).", "Together these used 6.3 vCPU-minutes."]}}